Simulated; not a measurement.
{"formula": "PdTaF6", "space_group": "C2/m", "property": "effective masses", "method": {"name": "r²SCAN+rVV10 without spin–orbit coupling or phonons, as the bare bands' conductivity masses, averaged over each edge's carriers at 300 K", "program": "The DFT code and BoltzTraP2 26.3.1"}, "notes": ["The layers lie in the bc plane.", "A carrier's mass is the harmonic mean over directions.", "The distance to the next band is the least at one k-point, among the states within 0.1 eV of the edge.", "Spin–orbit coupling on its heavy atoms can change the masses markedly.", "The moments are held in their order, which a real crystal may have lost at 300 K. Another order, even of nearly the same energy, can halve or double a heavy mass.", "Values are capped at 50 mₑ. A heavier mass is only rough, and the interpolation's noise can make it far too light.", "The remaining notes are on the crystal's structure and ground state.", "Without a U, the gap in r²SCAN+rVV10 of a compound with moments on an open d shell can be several times too narrow.", "r²SCAN+rVV10 can choose the wrong magnetic order, or give one to a crystal that really has none."], "caution": "Some of these results are doubtful; see the notes after them.", "structure": {"cell": {"a": 7.681, "b": 6.018, "c": 5.337, "beta": 109.67}, "sites": [["Pd", "2a", 0, 0, 0], ["Ta", "2d", 0, 0.5, 0.5], ["F", "4i", 0.2586, 0, 0.5187], ["F", "8j", 0.072, 0.2773, 0.7723]], "relaxed_in": "r²SCAN+rVV10", "starting_structure": "a calculated one from the Alexandria database"}, "values": {"electron_mass_mₑ": 49, "electron_masses_by_direction_mₑ": {"along b": 25, "at 2° from c": 50, "at 2° from the normal to the bc plane": "over 50"}, "electron_mass_within_layers_mₑ": 33, "electron_density_of_states_mass_mₑ": 28, "effective_density_of_conduction_states_at_300_K_per_cm3": 3.7e+21, "distance_to_the_next_conduction_band_of_its_spin_eV": 0.9, "hole_mass_mₑ": "over 50", "hole_masses_by_direction_mₑ": {"at 3° from a": "over 50", "along b": "over 50", "at 3° from the normal to the ab plane": "over 50"}, "hole_mass_within_layers_mₑ": "over 50", "hole_density_of_states_mass_mₑ": 30, "effective_density_of_valence_states_at_300_K_per_cm3": 4.1e+21, "distance_to_the_next_valence_band_of_its_spin_eV": 0.42}, "ground_state": {"method": "r²SCAN+rVV10", "program": "dft", "energy_above_hull_meV_per_atom": 96, "magnetic_order": "antiferromagnetic"}, "notes_on_the_results": {"notes": ["Electrons: 24.8 mₑ along b, 49.9 at 2° from c and 740 at 2° from the normal to the bc plane, with a harmonic mean of 48.6. Within the layers the mass runs from 24.8 mₑ along b to 50.0 along c, with a harmonic mean of 33.2. Their density-of-states mass, with all bands and valleys, is 27.8 mₑ. At the edge's own wavevector, the next band of its spin lies 1.06 eV higher. Among the states within 0.1 eV of the edge, that vertical distance falls to about 0.90 eV.", "Holes: 260 mₑ at 3° from a, 270 along b and 930 at 3° from the normal to the ab plane, with a harmonic mean of 350. Within the layers the mass runs from 270 mₑ along b to 770 along c, with a harmonic mean of 400. Their density-of-states mass, with all bands and valleys, is 29.8 mₑ. At the edge's own wavevector, the next band of its spin lies 0.42 eV lower. Among the states within 0.1 eV of the edge, that vertical distance is no smaller.", "The gap of these bands, 1.39 eV, is well under HSE06's, 3.43, so their edges may be other states than the real ones, or have other shapes.", "The magnetic cell is twice as large as the crystal's primitive cell. That folds the bands, so the next band can be the same one, brought from another wavevector.", "The remaining notes are on the crystal's structure and ground state.", "The crystal's relaxation began in space group P-1 with 8 atoms in the primitive cell, and ended within 0.03 Å of the higher symmetry of space group C2/m."], "on_the_method": {"known_error": "We have no test on magnets or on bands as narrow as its electrons' and holes', whose masses depend strongly on the functional, and whose real carriers often hop as small polarons."}}, "run_times": {"this_property": ["r²SCAN+rVV10 single point with band energies, 5 runs (16 atoms, 180 k-points, spin-polarised): from 24 s (bands at 61 k-points) to 47 s (bands at 320 k-points) on 16 vCPUs (AMD EPYC), summing to 2.8 min.", "BoltzTraP2, band interpolation and Boltzmann transport (16 atoms, 8 bands, 148 irreducible k-points): 5 s on 4 vCPUs (AMD EPYC).", "Together these used 46 vCPU-minutes."]}}